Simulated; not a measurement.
{"property": "how strain changes a hop's barrier", "host": "zinc-blende GaAs", "formula": "GaAs", "defect": "an interstitial Pt", "symbol": "Pt_i", "method": "Plane-wave PAW DFT, in a supercell of 256 sites with one k-point away from Γ, Gaussian smearing of 0.01 eV and no symmetry, at 0 K and without vibrations, dispersion or spin–orbit coupling. The starts are the lowest form and the highest saddle of the lowest path for long-range travel that a search with elastic bands had found in r²SCAN, without strain and with an older build. r²SCAN relaxed the atoms to 0.005 eV/Å without strain, and to 0.01 at each strain of the series. The saddle, to twice those forces, came from a minimum-mode search that tested its curvature and order once but not its ends, and was mostly followed by relaxations across that mode and our own Newton steps along it. HSE06 and PBEsol each moved the atoms again, without strain. Each method has its own lattice and elastic constants, and its cutoff's middle is 570 eV in r²SCAN, 390 eV in HSE06 and 390 eV in PBEsol. Each relaxed cell was searched for lower electronic states. A strained one starts from the unstrained structure and magnetic order, so another form may come lower under strain. Dipoles come from the stress less the perfect supercell's, averaged over the defect's own symmetry.", "known_error": "This kind missed its check against measurements. The main methods missed five measured migration volumes, all small, by 93% of their mean size on average. Only one was in a host with a gap, germanium, where r²SCAN has the right sign but over twice the size. No saddle's anisotropy was checked. A migration volume can depend on the supercell's size, mostly in oxides and Ge. In r²SCAN a larger supercell changed 13 of 77 migration volumes by over 10% and 0.5 Å³, with a median of 19% among those. Ten of them were among the 32 in oxides, and two among the five in Ge.", "definitions": "Strain and stress are positive in tension. The conventional cell's a lies along x and its b in the plane of x and y, and tensors are listed as xx, yy, zz, yz, xz and xy. The elastic dipole is minus the formation energy's slope in the strain, with the atoms' chemical potentials fixed. The relaxation volume is that energy's slope in the pressure, where 1 Å³ is 6.24 meV/GPa. It's the crystal's change of volume at a fixed number of sites. An atom's listed neighbours are only its nearest, and may leave out bonds that are over about a tenth longer. The barrier is the saddle's energy over the lowest form's, which needn't lie beside it, and leaves out the defect's formation. The migration dipole is the saddle's less the mean over the lowest form's orientations, and a positive migration volume means that pressure raises the barrier. Under biaxial strain the crystal is a film on the named plane with a free face, and under uniaxial stress a bar along the named direction with free sides, both by linear elasticity. Slopes are for the printed orientation under each equivalent plane or direction. The series takes at each sign the one that lowers the energy most, as if the defect could turn, and does so for the form and the saddle separately, so it gives the easiest copy of this hop, which needn't be enough for long-range travel. The barrier's slopes hold only while a strain splits the lowest form's orientations by less than kT.", "notes": ["This charge needn't be the stable one at a given Fermi level."], "host_crystal": {"space_group": "F-43m", "a_b_c_Å": {"r²SCAN": [5.668, 5.668, 5.668], "HSE06": [5.684, 5.684, 5.684], "PBEsol": [5.659, 5.659, 5.659]}, "volume_per_atom_Å3": {"r²SCAN": 22.76, "HSE06": 22.95, "PBEsol": 22.66}, "bulk_modulus_GPa": {"r²SCAN": 72, "HSE06": 72, "PBEsol": 69}, "elastic_constants_in_r²SCAN_GPa": {"C11": 117, "C12": 50, "C44": 60}, "band_gap_eV": {"r²SCAN": 0.96, "HSE06": 1.28, "PBEsol": 0.43}, "gap_under_pressure_meV_per_GPa": {"r²SCAN": 110.7, "HSE06": 117.0, "PBEsol": 107.0}}, "lowest_form": {"charge": 0, "net_spin_μB": 0, "structure_in_r²SCAN": {"point_group_within_0.04_Å": "3m", "in_words": "One Pt lies between the sites, with 3 Ga at 2.48 Å and 3 As at 2.52 Å.", "nearest_atoms_Å": ["Pt 0.00 0.00 0.00", "Ga -2.25 0.73 0.73", "Ga 0.73 -2.25 0.73", "Ga 0.73 0.73 -2.25", "As 2.28 -0.76 -0.76", "As -0.76 2.28 -0.76", "As -0.76 -0.76 2.28"]}, "Bader_charges_and_volumes_in_r²SCAN": "Pt -0.62 e and 22.3 Å³; the perfect host's As -0.77 e and 28.9 Å³; the perfect host's Ga +0.77 e and 16.7 Å³", "elastic_dipole_eV": {"r²SCAN": [7.9, 7.9, 7.9, 0.1, 0.1, 0.1], "HSE06": [7.5, 7.5, 7.5, 0.1, 0.1, 0.1], "PBEsol": [7.3, 7.3, 7.3, 0.1, 0.1, 0.1]}, "relaxation_volume_Å3": {"r²SCAN": 17.5, "HSE06": 16.7, "PBEsol": 16.9}}, "saddle": {"charge": 0, "net_spin_μB": 0, "structure_in_r²SCAN": {"point_group_within_0.04_Å": "mm2", "in_words": "One Pt lies between the sites, with 2 Ga at 2.44 Å, 1 As at 2.51 Å, 2 Ga at 2.68 Å and 2 As at 2.93 Å.", "nearest_atoms_Å": ["Pt 0.00 0.00 0.00", "Ga -1.56 -1.56 -1.06", "Ga 1.56 1.56 -1.06", "As 0.00 0.00 -2.51", "Ga 1.38 -1.38 1.84", "Ga -1.38 1.38 1.84", "As -0.04 -2.90 0.44", "As -2.90 -0.04 0.44"]}, "Bader_charges_and_volumes_in_r²SCAN": "Pt -0.53 e and 21.3 Å³", "elastic_dipole_eV": {"r²SCAN": [7.0, 7.0, 7.6, 0.0, 0.0, 2.0], "HSE06": [6.5, 6.5, 7.2, 0.0, 0.0, 1.9], "PBEsol": [6.2, 6.2, 7.0, 0.0, 0.0, 1.8]}, "relaxation_volume_Å3": {"r²SCAN": 15.9, "HSE06": 15.0, "PBEsol": 15.0}}, "hop": {"largest_moves_between_its_ends": "Pt by (-1.4, 1.4, 0.0) Å", "barrier_eV": {"r²SCAN": 0.57, "HSE06": 0.54, "PBEsol": 0.44}, "migration_dipole_eV": {"r²SCAN": [-0.9, -0.9, -0.3, 0.0, 0.0, 2.0], "HSE06": [-1.0, -1.0, -0.3, 0.0, 0.0, 1.9], "PBEsol": [-1.1, -1.1, -0.3, 0.0, 0.0, 1.8]}, "migration_volume_Å3": {"r²SCAN": -1.6, "HSE06": -1.7, "PBEsol": -1.8}, "slopes_of_the_barrier": {"meV_per_%_of_biaxial_strain": {"(0 0 1)": {"r²SCAN": 15, "HSE06": 17, "PBEsol": 19}, "(0 1 0), (1 0 0)": {"r²SCAN": 5, "HSE06": 5, "PBEsol": 4}}, "meV_per_%_of_strain_under_uniaxial_stress": {"[1 1 0]": {"r²SCAN": -13, "HSE06": -10, "PBEsol": -9}, "[1 -1 0]": {"r²SCAN": 28, "HSE06": 27, "PBEsol": 27}, "[1 0 -1], [0 1 1], [0 1 -1], [1 0 1]": {"r²SCAN": 2, "HSE06": 2, "PBEsol": 2}}}, "classical_rates_with_an_assumed_prefactor_of_1e13_per_s": {"at_400_°C": {"log10_of_hops_per_s": {"r²SCAN": 8.7, "HSE06": 8.9, "PBEsol": 9.7}, "factor_at_1_GPa_of_pressure": {"r²SCAN": 1.2, "HSE06": 1.2, "PBEsol": 1.2}, "range_of_the_methods_in_decades": 1.0}}}, "agreement_of_the_methods": "Each of the defect's volumes and slopes has 3 methods. Of the 6 that aren't close to zero, they agree on every sign, and their range is a median 11% of the largest size.", "series_in_r²SCAN": {"hydrostatic_pressure": {"volume_change_%": [-1.5, 0.0, 1.5], "pressure_GPa": [1.13, 0.0, -1.05], "lowest_form": {"change_in_formation_energy_meV": [122, 0, -115], "mean_distance_from_Pt_to_its_3_nearest_Ga_Å": [2.472, 2.479, 2.486]}, "saddle": {"change_in_formation_energy_meV": [111, 0, -105], "mean_distance_from_Pt_to_its_4_nearest_Ga_Å": [2.553, 2.563, 2.572]}, "barrier_eV": [0.564, 0.575, 0.585]}, "biaxial_strain_on_(0 0 1)_unless_another_is_named": {"strain_%": [-2.0, -1.0, 0.0, 1.0, 2.0], "stress_GPa": [-2.68, -1.29, 0.0, 1.2, 2.31], "volume_change_per_unit_strain": 1.15, "lowest_form": {"change_in_formation_energy_meV": [177, 90, 0, -90, -177], "mean_distance_from_Pt_to_its_3_nearest_Ga_Å": [2.485, 2.479, 2.479, 2.484, 2.491]}, "saddle": {"plane": ["(0 0 1)", "(0 0 1)", null, "(0 1 0)", "(0 1 0)"], "change_in_formation_energy_meV": [136, 71, 0, -99, -226], "mean_distance_from_Pt_to_its_4_nearest_Ga_Å": [2.551, 2.558, 2.563, 2.57, 2.572]}, "barrier_eV": [0.534, 0.556, 0.575, 0.566, 0.526]}, "uniaxial_stress_along_[1 1 0]_unless_another_is_named": {"strain_%": [-1.0, 0.0, 1.0], "stress_GPa": [-1.26, 0.0, 1.19], "volume_change_per_unit_strain": 0.56, "lowest_form": {"direction": ["[1 -1 0]", null, "[1 1 0]"], "change_in_formation_energy_meV": [43, 0, -50], "mean_distance_from_Pt_to_its_3_nearest_Ga_Å": [2.476, 2.479, 2.482]}, "saddle": {"direction": ["[1 -1 0]", null, "[1 1 0]"], "change_in_formation_energy_meV": [14, 0, -59], "mean_distance_from_Pt_to_its_4_nearest_Ga_Å": [2.561, 2.563, 2.564]}, "barrier_eV": [0.546, 0.575, 0.565]}}, "run_times": ["r²SCAN relaxation and search for lower states of the perfect supercell, in the DFT code (256 atoms): 332 s on 32 vCPUs (AMD EPYC).", "r²SCAN relaxation and search for lower states, in the DFT code (257 atoms): 1,256 s on 32 vCPUs (AMD EPYC 9755).", "r²SCAN relaxations and searches for lower states under strain of the perfect supercell, in the DFT code, 5 runs (256 atoms): 586 to 1,171 s each on 32 vCPUs (AMD EPYC).", "r²SCAN relaxations and searches for lower states under strain, in the DFT code (257 atoms): 7,987 s on 32 vCPUs (AMD EPYC 9755).", "r²SCAN saddle search and search for lower states, in the DFT code (257 atoms): 3,911 s on 32 vCPUs (AMD EPYC 9755).", "r²SCAN saddle searches and searches for lower states under strain, in the DFT code (257 atoms): 7,859 s on 32 vCPUs (AMD EPYC 9755).", "HSE06 relaxation and search for lower states of the perfect supercell, in the DFT code (256 atoms): 90 s on one H200.", "HSE06 relaxation and search for lower states, in the DFT code (257 atoms): 104 s on one H100.", "HSE06 saddle search and search for lower states, in the DFT code (257 atoms): 99 s on one H100.", "PBEsol relaxation and search for lower states of the perfect supercell, in the DFT code (256 atoms): 171 s on 32 vCPUs (AMD EPYC).", "PBEsol relaxation and search for lower states, in the DFT code (257 atoms): 411 s on 32 vCPUs (AMD EPYC 9755).", "PBEsol saddle search and search for lower states, in the DFT code (257 atoms): 334 s on 32 vCPUs (AMD EPYC 9755)."]}